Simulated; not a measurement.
{"formula": "La2Ce2O7", "space_group": "Fd-3m", "property": "spin–orbit splittings at the band edges", "method": {"name": "r²SCAN with spin–orbit coupling", "program": "dft", "known_error": "In our tests on 11 semiconductors with no atom heavier than tellurium, r²SCAN's split-off energies were typically 5% under the measured ones (in Carrier and Wei, arXiv:cond-mat/0403409), while its gaps are usually too narrow, and its spin splittings have had only one test against measurement (Sakano et al., arXiv:1205.3005)."}, "notes": ["The bands, and so the gap, were made self-consistent with spin–orbit coupling, with no atom moved.", "The crystal has an inversion, which with time reversal keeps every level twofold, so no band's spins are split.", "Coordinates of k are in the reciprocal axes of the conventional cell.", "The remaining notes are on the crystal's structure and ground state.", "The gap in r²SCAN is typically 20 to 30% too narrow, by our tests."], "values": {"r²SCAN_gap_without_the_coupling_eV": 2.52, "r²SCAN_gap_with_the_coupling_eV": 2.45, "valence_top_at": "near k = (1, 0.17, 0)", "conduction_bottom_at": "W", "valence_spin_splitting_meV": 0, "valence_spin_splitting_coefficient_α_eV_Å": 0, "conduction_spin_splitting_meV": 0, "conduction_spin_splitting_coefficient_α_eV_Å": 0}, "structure": {"origin_choice": 2, "cell": {"a": 11.188}, "sites": [["La", "16c", 0, 0, 0], ["Ce", "16d", 0.5, 0.5, 0.5], ["O", "8a", 0.125, 0.125, 0.125], ["O", "48f", 0.4058, 0.125, 0.125]], "relaxed_in": "r²SCAN", "starting_structure": "a calculated one from the Materials Project"}, "ground_state": {"method": "r²SCAN", "program": "dft", "energy_above_hull_meV_per_atom": 15, "magnetic_order": "none"}, "notes_on_the_results": {"notes": ["Without the coupling, neither edge is a threefold level that lies clear of the other bands, so no split-off energy is given."]}, "run_times": {"this_property": ["r²SCAN+SOC single point with band energies (22 atoms, 3×3×3 k-mesh, with a search for the band edges over many further k-points): 53 s on 16 vCPUs (Intel Xeon)."]}}